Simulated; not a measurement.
{"material": "amorphous In₅₈Si₂₅Mg₁₇ oxide", "family": "amorphous oxide semiconductors", "design": {"base": "In", "second": "Mg", "second_percent": 17, "third": "Si", "third_percent": 25, "fourth": null, "fourth_percent": 0}, "nominal_atomic_percent": {"In": 22.83, "Mg": 6.69, "O": 60.63, "Si": 9.84}, "method": "One cell of this glass, which learned potentials quenched from the melt and DFT then relaxed. One cell's values scatter about the glass's. Springs kept the hot anions from pairing. So fast a quench leaves more disorder than a real glass has, and the composition may really crystallise or unmix. VASP then calculated the cells in r²SCAN+rVV10 at one k-point, without spin. A cell counts as relaxed if no force is over 0.15 eV/Å. A learned potential proposes how the ions follow a strain or a field, and directions in which it slides are pinned. That can leave one cell's modulus a fifth too high. The moduli are Voigt's averages, an upper bound. Neighbours are counted within 1.32 times the cation's usual distance to its three nearest anions, and their means are over the cations. The mean bond length averages each kind of bond's median. The formation energy is from the elements' crystals and molecules, whose runs had their own cutoff and k-meshes, with no correction. The electrons' responses are plain r²SCAN's. The spectrum is of independent electrons on a finer mesh, with the empty bands raised by HSE06's shift. Tauc's line is fitted where α is 30,000 to 200,000 per cm, and no gap is given where it ends well below the cells' lowest transitions. The index is at 633 nm, from ε∞ in a finite field, with that spectrum's dispersion.", "check_against_measurements": {"summary": "Against measurements on dense films and bulk glasses of oxides and oxynitrides, this method's mean error, and its root-mean-square error in a change, were: density 1% low and 5% (45 cases); Young's modulus 18% low and 21% (29 cases); index 1% high and 3% (34 cases); dielectric constant κ 3% low and 37% (76 cases); Tauc gap 13% low and 23% (31 cases, and 1 with no value). Over amorphous materials of all sorts, they were 1% high and 2% for 50 bond lengths, and 1% high and 13% for 53 coordination numbers. No formation energy or thermal conductivity was compared.", "properties": {"density": {"bar": "met", "least_change_taken_as_resolved": "12%"}, "Young's modulus": {"bar": "missed, with an error in a change of 21% (23% among films), against a bar of 11% and 64% for predicting no change", "least_change_taken_as_resolved": "26%"}, "refractive index": {"bar": "missed, with an error in a change of 4.1% among films, against a bar of 3.5% and 19% for predicting no change", "least_change_taken_as_resolved": "7%"}, "dielectric constant κ": {"bar": "missed, with an error in a change of 37% (45% among films), against a bar of 15% and 90% for predicting no change", "least_change_taken_as_resolved": "57%"}, "mean bond length": {"bar": "missed, with an error in a change of 2.7% among films, against a bar of 2% and 22% for predicting no change", "least_change_taken_as_resolved": "4%"}, "mean coordination number": {"bar": "missed, with an error in a change of 13% (15% among films), against a bar of 10% and 69% for predicting no change", "least_change_taken_as_resolved": "17%"}}}, "atoms_in_the_cell": {"In": 24, "Mg": 6, "O": 62, "Si": 10}, "density_g_per_cm3": 5.439, "youngs_modulus_gpa": 95.889, "mean_coordination": 5.075, "mean_bond_length_angstrom": 2.037, "formation_energy_ev_per_atom": -2.274, "static_dielectric_constant": 12.464, "refractive_index": 1.908, "bulk_modulus_gpa": 75.516, "shear_modulus_gpa": 37.213, "electronic_dielectric_constant": 3.512, "hse06_gap_between_levels_at_gamma_ev": 2.856, "failures": [], "structure_from_the_learned_potential": {"cubic_cell_side_angstrom": 10.868, "positions_angstrom": {"In": [[9.724, 8.706, 3.101], [4.924, 10.281, 1.879], [9.567, 5.334, 2.667], [3.135, 0.53, 4.683], [1.721, 10.257, 1.866], [8.853, 6.581, 10.577], [0.384, 6.111, 8.547], [2.828, 9.046, 7.222], [4.81, 5.737, 3.212], [7.273, 3.111, 0.675], [7.664, 5.938, 5.481], [0.616, 7.013, 4.976], [5.403, 10.748, 8.246], [4.958, 3.469, 9.32], [3.497, 2.191, 1.44], [2.007, 1.527, 8.655], [7.977, 9.843, 10.584], [6.177, 9.211, 5.294], [10.183, 3.894, 6.054], [8.814, 8.715, 7.383], [3.366, 7.906, 10.136], [8.365, 0.949, 6.64], [1.319, 7.065, 1.671], [10.534, 1.5, 3.333]], "Mg": [[1.425, 3.9, 3.032], [5.984, 7.392, 8.343], [5.205, 2.316, 6.638], [0.57, 9.17, 9.519], [10.251, 3.666, 10.82], [7.913, 2.809, 4.14]], "O": [[1.847, 7.626, 8.611], [4.533, 6.74, 7.203], [7.593, 6.201, 8.849], [0.913, 8.62, 3.078], [4.684, 1.319, 3.065], [4.152, 1.612, 8.488], [1.879, 1.261, 3.119], [9.405, 2.148, 5.34], [6.505, 10.112, 3.326], [1.874, 10.36, 8.647], [5.205, 2.81, 0.373], [1.356, 3.059, 7.356], [0.742, 5.746, 3.285], [6.755, 0.285, 0.977], [7.946, 9.985, 5.845], [7.167, 7.606, 6.557], [7.221, 9.503, 8.702], [6.635, 3.315, 2.675], [5.595, 5.344, 5.141], [8.161, 4.383, 6.944], [3.398, 9.661, 3.384], [5.176, 4.132, 7.372], [4.105, 3.754, 3.281], [0.057, 5.738, 6.55], [9.924, 7.792, 9.075], [3.398, 2.259, 5.798], [6.125, 2.448, 4.946], [9.907, 10.481, 10.055], [9.222, 7.086, 4.232], [3.112, 6.943, 3.021], [9.021, 1.985, 0.14], [10.119, 10.812, 7.161], [2.862, 6.177, 0.476], [6.663, 1.388, 7.605], [9.61, 4.607, 9.073], [8.726, 4.549, 4.393], [2.217, 3.769, 1.244], [10.848, 0.475, 1.436], [1.655, 10.558, 5.924], [1.657, 8.734, 0.344], [10.349, 10.506, 4.382], [10.705, 8.581, 6.199], [4.535, 10.306, 6.151], [3.049, 4.85, 6.009], [4.799, 8.462, 0.942], [6.088, 6.163, 1.734], [8.353, 1.254, 3.037], [2.989, 4.053, 9.576], [0.544, 1.951, 10.143], [5.21, 6.704, 10.066], [7.117, 3.663, 9.433], [0.729, 5.147, 10.453], [3.346, 0.246, 0.792], [5.039, 7.848, 4.29], [10.505, 3.354, 2.361], [1.125, 3.429, 4.881], [4.453, 8.99, 8.656], [8.673, 4.756, 0.814], [2.531, 7.96, 5.38], [8.663, 9.8, 1.81], [7.333, 7.92, 0.299], [10.017, 7.106, 1.412]], "Si": [[3.462, 8.141, 4.053], [10.298, 0.988, 10.857], [2.266, 3.404, 6.038], [5.379, 2.74, 3.547], [8.055, 4.673, 8.548], [0.076, 10.189, 5.878], [5.854, 7.254, 0.579], [4.56, 5.345, 6.478], [2.278, 4.758, 10.813], [7.605, 0.01, 2.403]]}}, "structure_relaxed_by_dft": {"cubic_cell_side_angstrom": 10.842, "positions_angstrom": {"In": [[9.68, 8.694, 3.112], [4.917, 10.228, 1.877], [9.535, 5.31, 2.66], [3.151, 0.533, 4.678], [1.707, 10.222, 1.867], [8.852, 6.559, 10.553], [0.407, 6.061, 8.523], [2.871, 8.983, 7.202], [4.801, 5.704, 3.179], [7.239, 3.093, 0.683], [7.627, 5.915, 5.459], [0.617, 6.999, 4.969], [5.38, 10.742, 8.257], [4.915, 3.547, 9.331], [3.461, 2.157, 1.442], [2.003, 1.509, 8.603], [7.972, 9.822, 10.541], [6.193, 9.183, 5.29], [10.145, 3.868, 6.061], [8.802, 8.646, 7.364], [3.362, 7.879, 10.116], [8.367, 0.936, 6.676], [1.297, 7.042, 1.665], [10.516, 1.518, 3.326]], "Mg": [[1.439, 3.903, 3.018], [5.973, 7.382, 8.318], [5.195, 2.343, 6.665], [0.59, 9.134, 9.473], [10.225, 3.643, 10.831], [7.874, 2.794, 4.153]], "O": [[1.856, 7.587, 8.586], [4.482, 6.783, 7.168], [7.604, 6.193, 8.811], [0.9, 8.59, 3.085], [4.674, 1.304, 3.066], [4.149, 1.65, 8.491], [1.893, 1.274, 3.102], [9.369, 2.127, 5.327], [6.508, 10.095, 3.321], [1.916, 10.314, 8.617], [5.151, 2.864, 0.402], [1.308, 3.064, 7.334], [0.731, 5.73, 3.286], [6.726, 0.298, 0.957], [7.974, 9.955, 5.835], [7.134, 7.575, 6.55], [7.223, 9.483, 8.659], [6.597, 3.332, 2.686], [5.55, 5.343, 5.126], [8.121, 4.356, 6.92], [3.387, 9.631, 3.369], [5.138, 4.175, 7.374], [4.052, 3.739, 3.298], [0.04, 5.726, 6.529], [9.922, 7.752, 9.044], [3.38, 2.262, 5.817], [6.087, 2.441, 4.957], [9.915, 10.433, 10.016], [9.167, 7.076, 4.248], [3.103, 6.915, 3.005], [8.987, 1.96, 0.096], [10.151, 10.832, 7.161], [2.866, 6.166, 0.483], [6.653, 1.388, 7.606], [9.604, 4.551, 9.033], [8.709, 4.525, 4.385], [2.212, 3.754, 1.223], [10.825, 0.481, 1.431], [1.686, 10.524, 5.908], [1.645, 8.704, 0.342], [10.344, 10.497, 4.371], [10.692, 8.572, 6.196], [4.542, 10.271, 6.148], [3.003, 4.861, 5.997], [4.8, 8.415, 0.919], [6.105, 6.124, 1.72], [8.337, 1.288, 2.992], [2.924, 4.099, 9.504], [0.559, 1.945, 10.106], [5.205, 6.619, 10.023], [7.076, 3.671, 9.423], [0.691, 5.179, 10.485], [3.343, 0.214, 0.779], [5.054, 7.835, 4.25], [10.499, 3.352, 2.302], [1.103, 3.405, 4.854], [4.482, 8.962, 8.674], [8.641, 4.734, 0.806], [2.539, 7.923, 5.363], [8.645, 9.783, 1.788], [7.319, 7.895, 0.258], [9.972, 7.1, 1.428]], "Si": [[3.468, 8.112, 4.035], [10.283, 0.975, 10.813], [2.237, 3.404, 6.02], [5.343, 2.737, 3.553], [8.038, 4.65, 8.528], [0.099, 10.184, 5.872], [5.856, 7.203, 0.552], [4.514, 5.371, 6.458], [2.252, 4.763, 10.787], [7.592, 0.028, 2.379]]}}, "run_times": ["melt and quench on the learned potential PET-MAD-S 1.6 (with VASP's single points, to correct its pressure), 6 runs (99 to 104 atoms): 2,769 to 5,750 s each on 16 vCPUs (AMD EPYC).", "r²SCAN+rVV10 relaxation in VASP, 6 runs (99 to 104 atoms): 506 to 1,991 s each on 16 vCPUs (AMD EPYC).", "r²SCAN response to a field in VASP, 4 runs (99 to 104 atoms): 1,506 to 2,562 s each on 16 vCPUs (AMD EPYC).", "r²SCAN+rVV10 force constants in VASP, 4 runs (99 to 104 atoms): 665 to 1,199 s each on 16 vCPUs (AMD EPYC, Intel Xeon).", "r²SCAN+rVV10 elastic constants in VASP, 6 runs (99 to 104 atoms): 985 to 1,586 s each on 16 vCPUs (AMD EPYC, Intel Xeon).", "HSE06 levels in VASP, 4 runs (99 to 104 atoms): 178 to 314 s each on 16 vCPUs (AMD EPYC, Intel Xeon).", "r²SCAN optical spectrum in VASP, 4 runs (99 to 104 atoms): 903 to 1,622 s each on 16 vCPUs (AMD EPYC)."]}